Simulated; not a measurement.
{"material": "AlN with La on 8.33% of the cation sites, with the dopants filling adjacent basal planes in turn, stress-free", "series": ["AlN with 4 La on cation sites, in a cell of 48 formula units, stress-free: the dopants' arrangement changes", "AlN with 4 X on cation sites, in a cell of 48 formula units, with the dopants filling adjacent basal planes in turn, stress-free: the element X changes", "AlN with n La on cation sites, in a cell of 48 formula units, with the dopants filling adjacent basal planes in turn, stress-free: the number n changes"], "method": "Plane-wave PAW DFT in our DFT code, with static nuclei, in a neutral periodic cell of 48 formula units, Al44La4N48. Structures were searched with the learned potential PET-MAD, which also proposed the steps, and relaxed on r²SCAN+rVV10's forces at the k-point (¼, ¼, ¼). Values in r²SCAN, PBEsol and LDA are each relaxed again in that functional, on its own lattice, and HSE06's are single points on the r²SCAN+rVV10 structures. Energies, gaps and charges are taken on four k-points that include Γ, after a search for lower electronic states, which also tries spin in the main method, and in the others if the gap is narrow. A gap is between the last filled and the first empty level there, a defect's included. The smooth cutoff is centred at 570 eV, or 510 eV in HSE06. The cell's size and c/a are free, and it keeps its hexagonal shape. Coordinations are Hoppe's effective ones, with their weighted bond lengths. The dopants' and vacancies' sites aren't searched again in the reversed state, so it can differ in energy. Uniform reversal is a climbing elastic band on which the columns of atoms along c are held in step. The atoms are otherwise free. A barrier is its top over the starting state. That top wasn't tested for a second unstable direction, so a lower way may lie beside it. The polarisation is half the charge that a reversal moves along c, by Berry phases. Those phases, and the images' and the reversed state's energies, are at (¼, ¼, ¼). The steepest slope is the field along c at which the band's own path would run downhill throughout. Nothing is relaxed in a field, so it only estimates the intrinsic coercive field. Real films switch by nuclei and moving walls, at lower fields. The free path holds no atoms, and its barrier depends on the cell's size. It was searched with PET-MAD, on which its way between the saddles rests. The other methods have only the saddle that is highest in the main one.", "known_errors": ["The checks against measurements give mean differences, for r²SCAN+rVV10 unless another method is named. Our marks were set beforehand. A value's is in brackets, and changes between compositions or stresses have to be within 50% of their size, with 80% going the right way.", "The polarisation, against the remanent one of AlScN, AlBN, AlYN, AlGdN, GaScN and ZnMgO films: 7% off on 15 values (mark 10%); the changes are 37% off; 6 of 6 go the right way. This met our marks.", "The steepest slope of a uniform reversal's energy against its polarisation, in stress-free cells, against alloy films' coercive fields: 4.0 times as large on 9 values (mark 50%). This missed our marks. In clamped AlScN it's 6 times. Films switch by nuclei and moving walls.", "That slope's relative changes, against those of coercive fields: the changes are 39% off; 12 of 14 go the right way. This met our marks.", "Barriers have no measured values. Other dopants weren't checked, nor the effects of vacancies.", "VASP's r²SCAN+rVV10 differs by 1% on 6 barriers (of 228 meV per formula unit on average).", "In undoped crystals, on 24 barriers (of 409 meV per formula unit on average), the differences from the RPA are 3% for r²SCAN+rVV10, 4% for r²SCAN, 8% for PBEsol, 4% for LDA and 2% for HSE06.", "The free path is searched twice, the second time harder, and the lower sound one is kept. ", "Our DFT code warns that the Berry phases' mesh is coarse, but 2×2×4 k-points changed 7 polarisations by 0.2% at most.", "Another quasi-random arrangement of the dopants changed 12 uniform barriers by 4% on average, and 19 meV per formula unit at most."], "starting_state": {"r²SCAN+rVV10": {"a_A": 3.17, "c_A": 5.103, "c_over_a": 1.61, "mean_u": 0.3814, "least_and_most_buckling_of_a_column_A": [0.38, 0.7], "volume_per_cation_site_A3": 22.2, "by_element": {"Al": {"coordination": 4.0, "bond_A": 1.905, "bader_charge_e": 2.49}, "La": {"coordination": 3.9, "bond_A": 2.265, "bader_charge_e": 1.74}, "N": {"coordination": 3.7, "bond_A": 1.91, "bader_charge_e": -2.43}}}, "gap_eV": {"r²SCAN+rVV10": 2.7, "HSE06": 3.52}}, "uniform_reversal": {"by the layered hexagonal structure": {"motion": "Each buckled layer flattens, and buckles the other way.", "barrier_meV_per_formula_unit": {"r²SCAN+rVV10": 307.9, "r²SCAN": 315.1, "PBEsol": 257.7, "LDA": 262.6, "HSE06": 298.9}, "polarisation_uC_per_cm2": {"r²SCAN+rVV10": 127.5, "r²SCAN": 127.2, "PBEsol": 126.3, "LDA": 128.2}, "steepest_slope_as_a_field_there_and_back_MV_per_cm": {"r²SCAN+rVV10": [33.8, 33.8], "r²SCAN": [34.5, 34.5], "PBEsol": [28.9, 29.3], "LDA": [30.1, 30.0]}, "reversed_state's_energy_meV_per_formula_unit": {"r²SCAN+rVV10": 0.0, "r²SCAN": 0.0, "PBEsol": 0.0, "LDA": 0.0}, "r²SCAN+rVV10": {"anions'_mean_travel_against_the_cations_A": 1.21, "effective_charge_of_an_anion_over_that_travel_e": -2.92, "images": {"charge_switched_uC_per_cm2": [0.0, 7.7, 19.0, 35.1, 58.1, 89.3, 127.4, 165.7, 197.0, 219.9, 235.9, 247.2, 254.9], "energy_meV_per_formula_unit": [0.0, 18.9, 70.1, 142.9, 223.2, 285.9, 307.7, 285.7, 222.7, 142.3, 69.8, 18.8, 0.0], "largest_force_left_eV_per_A": 0.04}}, "top": {"r²SCAN+rVV10": {"a_A": 3.367, "c_A": 4.35, "c_over_a": 1.292, "mean_u": 0.5, "least_and_most_buckling_of_a_column_A": [0.0, 0.0], "volume_per_cation_site_A3": 21.36, "by_element": {"Al": {"coordination": 4.2, "bond_A": 1.949, "bader_charge_e": 2.51}, "La": {"coordination": 4.7, "bond_A": 2.273, "bader_charge_e": 1.75}, "N": {"coordination": 4.0, "bond_A": 1.949, "bader_charge_e": -2.44}}}, "gap_eV": {"r²SCAN+rVV10": 2.4, "HSE06": 3.16}}}}, "lowest_free_path_found": {"search": "PET-MAD relaxed 10 paths, towards 1 reversed state. The one that was kept, by its r²SCAN+rVV10 top, began as the route by the layered hexagonal structure, taken by single columns. It has 21 high summits in PET-MAD, of which r²SCAN+rVV10 refined 1.", "barrier_meV_per_formula_unit": {"r²SCAN+rVV10": 71.9, "r²SCAN": 67.0, "PBEsol": 70.1, "LDA": 73.1, "HSE06": 66.1}, "r²SCAN+rVV10": {"barrier_eV_per_cell": 3.45, "barrier_over_the_lowest_uniform_one": 0.23, "columns_at_the_top": {"under a fifth of the way": 9, "on their way": 1, "over four fifths of the way": 14}}, "top": {"r²SCAN+rVV10": {"a_A": 3.166, "c_A": 5.234, "c_over_a": 1.653, "mean_u": 0.5302, "least_and_most_buckling_of_a_column_A": [-0.75, 0.78], "volume_per_cation_site_A3": 22.71, "by_element": {"Al": {"coordination": 4.0, "bond_A": 1.903, "bader_charge_e": 2.49}, "La": {"coordination": 3.8, "bond_A": 2.281, "bader_charge_e": 1.78}, "N": {"coordination": 3.7, "bond_A": 1.908, "bader_charge_e": -2.43}}}, "gap_eV": {"r²SCAN+rVV10": 2.78, "HSE06": 3.57}}}, "changes": {"from": "AlN with La on 8.33% of the cation sites, stress-free", "the barrier to uniform reversal by the layered hexagonal structure, in meV per formula unit": {"r²SCAN+rVV10": 33.3, "r²SCAN": 32.5, "PBEsol": 30.1, "LDA": 32.6, "HSE06": 30.2, "methods_agree_on_the_sign": "yes"}, "the barrier on the lowest free path found, in meV per formula unit": {"r²SCAN+rVV10": 16.0, "r²SCAN": 15.9, "PBEsol": 12.0, "LDA": 12.3, "HSE06": 13.9, "methods_agree_on_the_sign": "yes"}, "the polarisation that reverses by the layered hexagonal structure, in μC/cm²": {"r²SCAN+rVV10": 0.2, "r²SCAN": 0.2, "PBEsol": 0.2, "LDA": 0.0, "methods_agree_on_the_sign": "too close to tell"}}, "r²SCAN+rVV10_structure_at_the_top_by_the_layered_hexagonal_structure": {"cell_A": [[10.102, 0.0, 0.0], [0.0, 11.665, 0.0], [0.0, 0.0, 8.701]], "fractional_positions": {"Al": "0.9918 0.0132 0.9704; 0.1530 0.2648 0.9703; 0.0001 0.1710 0.2289; 0.1628 0.4194 0.2271; 0.9965 0.0069 0.4704; 0.1598 0.2569 0.4704; 0.0001 0.1709 0.7118; 0.1628 0.4194 0.7137; 0.9915 0.4946 0.9703; 0.9936 0.6607 0.2353; 0.1613 0.9248 0.2433; 0.9971 0.4972 0.4704; 0.1642 0.7483 0.4704; 0.9935 0.6607 0.7054; 0.1613 0.9248 0.6974; 0.3296 0.1806 0.2450; 0.5025 0.4257 0.2367; 0.3311 0.0049 0.4704; 0.5061 0.2547 0.4704; 0.3296 0.1805 0.6956; 0.5025 0.4257 0.7041; 0.3313 0.4932 0.9704; 0.5019 0.7218 0.9704; 0.3345 0.6600 0.2345; 0.4934 0.9042 0.2470; 0.3291 0.4970 0.4704; 0.5003 0.7381 0.4703; 0.3345 0.6600 0.7062; 0.4933 0.9041 0.6937; 0.8457 0.2549 0.9704; 0.6776 0.1624 0.2437; 0.8322 0.4160 0.2275; 0.6677 0.9927 0.4704; 0.8375 0.2533 0.4704; 0.6775 0.1624 0.6971; 0.8322 0.4160 0.7133; 0.6742 0.5069 0.9704; 0.8351 0.7420 0.9703; 0.6694 0.6653 0.2295; 0.8421 0.9110 0.2395; 0.6715 0.5016 0.4704; 0.8331 0.7460 0.4704; 0.6694 0.6653 0.7112; 0.8420 0.9110 0.7012", "La": "0.1621 0.7549 0.9703; 0.3416 0.0186 0.9703; 0.5215 0.2589 0.9704; 0.6654 0.9745 0.9704", "N": "0.9960 0.0065 0.2316; 0.1613 0.2559 0.2312; 0.9998 0.1703 0.4704; 0.1628 0.4200 0.4704; 0.9959 0.0065 0.7091; 0.1613 0.2559 0.7095; 0.0021 0.1753 0.9704; 0.1581 0.4251 0.9703; 0.9966 0.4973 0.2277; 0.1643 0.7509 0.2468; 0.9959 0.6615 0.4704; 0.1603 0.9215 0.4703; 0.9966 0.4973 0.7130; 0.1643 0.7509 0.6938; 0.9743 0.6472 0.9703; 0.1482 0.9453 0.9704; 0.3332 0.0062 0.2494; 0.5071 0.2534 0.2482; 0.3293 0.1773 0.4704; 0.5027 0.4246 0.4704; 0.3331 0.0061 0.6913; 0.5071 0.2534 0.6925; 0.3133 0.2086 0.9703; 0.5062 0.4483 0.9704; 0.3306 0.4954 0.2291; 0.5005 0.7393 0.2357; 0.3314 0.6607 0.4703; 0.4953 0.9068 0.4704; 0.3306 0.4954 0.7116; 0.5004 0.7392 0.7050; 0.3470 0.6467 0.9705; 0.4782 0.8713 0.9703; 0.6662 0.9917 0.2479; 0.8361 0.2524 0.2307; 0.6748 0.1639 0.4703; 0.8321 0.4168 0.4703; 0.6661 0.9917 0.6928; 0.8361 0.2524 0.7100; 0.7101 0.1593 0.9705; 0.8299 0.4141 0.9704; 0.6708 0.5014 0.2261; 0.8332 0.7476 0.2308; 0.6702 0.6641 0.4703; 0.8395 0.9118 0.4703; 0.6708 0.5014 0.7147; 0.8331 0.7476 0.7099; 0.6732 0.6670 0.9704; 0.8687 0.8965 0.9703"}}, "run_times": ["one route's r²SCAN+rVV10 relaxations and elastic bands in our DFT code, with starts and steps from PET-MAD (96 atoms): 983 s on 8 vCPUs (Intel Xeon).", "a search for paths with PET-MAD, and its r²SCAN+rVV10 saddles in our DFT code, 2 runs (96 atoms): 3,669 to 7,572 s each on 16 vCPUs (Intel Xeon).", "r²SCAN+rVV10 single points in our DFT code, with a search for lower electronic states and Bader charges (96 atoms): 1,725 s on 8 vCPUs (Intel Xeon).", "the phases, bands and saddle relaxed again in r²SCAN, in our DFT code, with steps from PET-MAD (96 atoms): 1,634 s on 8 vCPUs (Intel Xeon).", "r²SCAN single points in our DFT code, with a search for lower electronic states (96 atoms): 107 s on 8 vCPUs (Intel Xeon).", "the phases, bands and saddle relaxed again in PBEsol, in our DFT code, with steps from PET-MAD (96 atoms): 2,015 s on 8 vCPUs (Intel Xeon).", "PBEsol single points in our DFT code, with a search for lower electronic states (96 atoms): 79 s on 8 vCPUs (Intel Xeon).", "the phases, bands and saddle relaxed again in LDA, in our DFT code, with steps from PET-MAD (96 atoms): 1,680 s on 8 vCPUs (Intel Xeon).", "LDA single points in our DFT code, with a search for lower electronic states (96 atoms): 79 s on 8 vCPUs (Intel Xeon).", "HSE06 single points in our DFT code, with a search for lower electronic states (96 atoms): 33 s on one H100.", "r²SCAN+rVV10 single points in our DFT code, with a search for lower electronic states and Berry phases (96 atoms): 330 s on 8 vCPUs (Intel Xeon).", "r²SCAN single points in our DFT code, with a search for lower electronic states and Berry phases (96 atoms): 146 s on 8 vCPUs (Intel Xeon).", "PBEsol single points in our DFT code, with a search for lower electronic states and Berry phases (96 atoms): 166 s on 8 vCPUs (Intel Xeon).", "LDA single points in our DFT code, with a search for lower electronic states and Berry phases (96 atoms): 107 s on 8 vCPUs (Intel Xeon)."]}